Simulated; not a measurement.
{"formula": "TaSi2", "space_group": "P6_422", "property": "lattice thermal conductivity", "of": {"temperature_K": 600}, "method": {"name": "the phonons' Boltzmann equation with three-phonon, four-phonon and isotope scattering but none by electrons, and wave-like tunnelling between branches, on forces from r²SCAN", "program": "The DFT code, phono3py 4.13 and FourPhonon 1.3, with our own scripts for the force constants", "known_error": "In our test on six metals, against the lattice's part in published calculations that have the electrons' scattering, three came within 15% and three were about 2 to 4 times too high, and four carbides and nitrides that we checked for their high values were 4 to 9 times too high."}, "notes": ["The conductivity is a mean over directions, for the perfect lattice as it is at 0 K, whether or not that survives to this temperature.", "The force constants were fitted to the forces in 100 randomly displaced supercells, without the long-range forces of Born charges, which need a gap.", "In r²SCAN the crystal has no gap, or one of under 0.1 eV. Heat that electrons carry, which is most of a good metal's, is left out, and so is their scattering of phonons. In our test, InAs, InSb and black phosphorus, whose calculated gaps are under 0.1 eV, came within 13% of their measured conductivities. Cu, TiC and θ-TaN came within 15% of the lattice's part in published calculations that have that scattering, but W was 4 times as high. Al was about 2 to 3.5 times as high as published even without it. TiN, HfN, TaC and NbC, which were checked for their high values, were 4 to 9 times as high as published lattice parts.", "The strongest bonds set the cubic forces' share, which says little of a loosely held atom.", "The carriers' medians are weighted by the heat that each mode carries, and that of the free path needn't be the product of the other two. These medians follow whichever modes still carry the heat, so more scattering can raise them.", "Branches are counted from the lowest at each wavevector.", "The phonons' mesh has 1,089 wavevectors, and a listed mode's share of the heat is that of all its equivalent wavevectors together. The modes nearest Γ also stand for the longer waves that the mesh misses, so their shares, and those of the lowest frequencies, depend on the mesh.", "Tunnelling between branches is in the conductivity, and is left out of the shares of the heat and of the medians. Tunnelling isn't calculated again for any figure in grains, with one isotope or without four-phonon scattering.", "The grains' walls are taken to scatter every phonon.", "The heat capacity and the diffusivity too are the vibrations' alone.", "The supercells' electrons are smeared by 0.2 eV, which weakens any anomaly that comes from the Fermi surface.", "Wavevectors q are in the reciprocal axes of the conventional cell.", "The values leave out spin–orbit coupling."], "caution": "Some of these results are doubtful; see the notes after them.", "values": {"conductivity_W_per_m_K": 9.1, "conductivity_by_axis_W_per_m_K": {"a": 8.0, "b": 8.0, "c": 11}, "isotopically_pure_conductivity_W_per_m_K": 9.1, "conductivity_in_100_nm_grains_W_per_m_K": 5.2, "lattice_thermal_diffusivity_mm2_per_s": 3.3, "isochoric_heat_capacity_MJ_per_m3_K": 2.77, "heat_carriers": {"median_free_path_nm": 77, "median_speed_km_per_s": 3.8, "median_lifetime_ps": 17, "percent_of_heat_capacity_that_carries_half_the_heat": 0.57}, "frequency_below_which_heat_is_carried_cm-1": {"50%": 71, "90%": 135}, "percent_of_heat_by_frequency_cm-1": {"0 to 25": 5, "25 to 50": 22, "50 to 75": 24, "75 to 100": 22, "100 to 125": 13, "125 to 150": 6, "150 to 175": 1, "175 to 200": 0, "200 to 225": 1, "over 225": 5}, "percent_of_heat_by_branch": {"1": 29, "2": 26, "3": 31, "4": 5, "5": 2, "6": 0, "7 to 27": 7}, "modes_that_carry_the_most_heat": [{"branch": 3, "at": "q = (1/11, 0, 1/9)", "equivalent_wavevectors": 12, "frequency_cm-1": 60, "speed_km_per_s": 6.1, "lifetime_ps": 37, "percent_of_heat": 8.6}, {"branch": 1, "at": "q = (1/11, 0, 0)", "equivalent_wavevectors": 6, "frequency_cm-1": 29, "speed_km_per_s": 3.9, "lifetime_ps": 82, "percent_of_heat": 4.8}, {"branch": 3, "at": "q = (1/11, 0, 0)", "equivalent_wavevectors": 6, "frequency_cm-1": 47, "speed_km_per_s": 6.2, "lifetime_ps": 26, "percent_of_heat": 3.9}, {"branch": 3, "at": "q = (0, 0, 1/9)", "equivalent_wavevectors": 2, "frequency_cm-1": 41, "speed_km_per_s": 7.1, "lifetime_ps": 68, "percent_of_heat": 3.5}, {"branch": 3, "at": "q = (1/11, 0, 2/9)", "equivalent_wavevectors": 12, "frequency_cm-1": 88, "speed_km_per_s": 5.8, "lifetime_ps": 18, "percent_of_heat": 3.0}, {"branch": 2, "at": "q = (1/11, 0, 1/9)", "equivalent_wavevectors": 12, "frequency_cm-1": 39, "speed_km_per_s": 4.1, "lifetime_ps": 27, "percent_of_heat": 2.9}, {"branch": 1, "at": "q = (1/11, 0, 1/9)", "equivalent_wavevectors": 12, "frequency_cm-1": 37, "speed_km_per_s": 3.9, "lifetime_ps": 29, "percent_of_heat": 2.8}, {"branch": 2, "at": "q = (0, 0, 1/9)", "equivalent_wavevectors": 2, "frequency_cm-1": 23, "speed_km_per_s": 3.9, "lifetime_ps": 170, "percent_of_heat": 2.6}], "heat_capacity_weighted_anharmonic_linewidth_percent_of_frequency": 1.2, "cubic_forces_at_classical_thermal_displacements_percent_of_harmonic": 18, "four_phonon_percent_of_heat_carrying_phonons_scattering": 4, "tunnelling_percent_of_conductivity": 2}, "structure": {"cell": {"a": 4.779, "c": 6.555}, "sites": [["Ta", "3c", 0.5, 0, 0], ["Si", "6i", 0.1583, 0.3166, 0]], "relaxed_in": "r²SCAN", "starting_structure": "a measured one from the Crystallography Open Database"}, "ground_state": {"method": "r²SCAN", "program": "dft", "energy_above_hull_meV_per_atom": 0, "magnetic_order": "none"}, "notes_on_the_results": {"notes": ["Its phonons live so long that scattering by electrons, which is left out, may well dominate. So the conductivity may be several times too high, and fall too fast with temperature.", "The conductivity would be 4% higher without four-phonon scattering, and unchanged in the relaxation-time approximation.", "Our own correction for the longest sound waves, which phono3py's mesh samples poorly, gives 13% of the conductivity.", "A separate calculation of its harmonic spectrum, by frozen waves, found no imaginary mode at its own wavevectors."]}, "run_times": {"this_property": ["Drawing of randomly displaced supercells: 1 s on 4 vCPUs (AMD EPYC).", "r²SCAN single point, 100 runs: from 8 s (27 atoms, 50 k-points) to 39 s (45 atoms, 96 k-points) on 16 vCPUs, summing to 26 min.", "r²SCAN single point, 4 runs (27 atoms, 3×3×3 k-mesh): 11 to 15 s each on 4 vCPUs (AMD EPYC), summing to 48 s.", "phono3py and FourPhonon, phonon Boltzmann transport with three-phonon scattering and randomly sampled four-phonon processes, after a fit of force constants to given forces (9 atoms, 1,089 three-phonon q-points): 2.1 min on 16 vCPUs (Intel Xeon).", "Together these used 7.7 vCPU-hours."]}}